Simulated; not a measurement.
{"formula": "In2GaAs3", "space_group": "I-4m2", "property": "spin–orbit splittings at the band edges", "method": {"name": "r²SCAN with spin–orbit coupling", "program": "dft", "known_error": "In our tests on 11 semiconductors with no atom heavier than tellurium, r²SCAN's split-off energies were typically 5% under the measured ones (in Carrier and Wei, arXiv:cond-mat/0403409), while its gaps are usually too narrow, and its spin splittings have had only one test against measurement (Sakano et al., arXiv:1205.3005)."}, "notes": ["The bands, and so the gap, were made self-consistent with spin–orbit coupling, with no atom moved."], "caution": "Some of these results are doubtful; see the notes after them.", "values": {"r²SCAN_gap_without_the_coupling_eV": 0.27, "r²SCAN_gap_with_the_coupling_eV": 0.17, "valence_top_at": "Γ", "conduction_bottom_at": "Γ", "valence_spin_splitting_meV": 0, "valence_spin_splitting_coefficient_α_eV_Å": 0.05, "conduction_spin_splitting_meV": 0, "conduction_spin_splitting_coefficient_α_eV_Å": 0.07}, "structure": {"cell": {"a": 4.19, "c": 17.896}, "sites": [["In", "4e", 0, 0, 0.3372], ["Ga", "2a", 0, 0, 0], ["As", "2c", 0, 0.5, 0.25], ["As", "4f", 0, 0.5, 0.5748]], "relaxed_in": "r²SCAN+rVV10", "starting_structure": "a calculated one from the Materials Project"}, "ground_state": {"method": "r²SCAN+rVV10", "program": "dft", "energy_above_hull_meV_per_atom": 21, "magnetic_order": "none"}, "notes_on_the_results": {"notes": ["In so narrow a gap the coupling may have inverted the bands, which this calculation doesn't check.", "r²SCAN's gap with the coupling, 0.17 eV, is well under HSE06's with spin–orbit coupling, 0.46, which can make the spin splittings many times too large.", "Without the coupling, the valence edge at Γ has three levels within 131 meV. With it, the second pair of levels there lies 72 meV lower than the first, and the third 393 meV lower. The closest fit to one threefold level has a split-off energy of 338 meV. That doesn't count as a value, since the coupling may have carried them past the other edge.", "Without the coupling, the conduction edge isn't a threefold level that lies clear of the other bands, so it gets no split-off energy.", "Spins at the valence edge: the band's two branches lie within 1 meV of each other. Near Γ they part by 2αk, with a linear coefficient α of 0.05 eV Å across [0 0 1] and next to nothing along it. The two branches carry next to no spin. What they have is about 3% of a full spin, and its share on one axis, 50%, doesn't count.", "Spins at the conduction edge: the band's two branches lie within 1 meV of each other. Near Γ they part by 2αk, with a linear coefficient α of 0.07 eV Å across [0 0 1] and next to nothing along it. The spins turn the opposite way to k as k goes round the point, in Dresselhaus's pattern. Their component along any one axis makes up at most 50% of their squared length, with each direction of k weighted by its splitting squared.", "The remaining notes are on the crystal's structure and ground state.", "In r²SCAN+rVV10, a gap as narrow as this crystal's is often half the real one, or less."]}, "run_times": {"this_property": ["r²SCAN single point, 2 runs (6 atoms): 6 s (243 k-points) and 8 s (64 k-points) on 4 vCPUs.", "r²SCAN single point with band energies, 3 runs (6 atoms, 144 k-points): from 6 s (bands at 3 k-points) to 35 s (bands at 87 k-points) on 4 vCPUs, summing to 48 s.", "r²SCAN+SOC single point with band energies (6 atoms, 100 k-points, with a search for the band edges): 49 s on 16 vCPUs (AMD EPYC).", "Together these used 17 vCPU-minutes."]}}